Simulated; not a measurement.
{"formula": "BaZnGa2", "space_group": "R-3m", "property": "plasma frequency and Fermi velocity", "method": {"name": "r²SCAN", "program": "The DFT code and BoltzTraP2 26.3.1", "known_error": "In our tests on 28 metals, its plasma frequencies missed the measured ones by 13% in the median and were mostly too high, most of all in the magnets Fe and FeSn, at 1.7 and 2.6 times the measured."}, "notes": ["BoltzTraP2 interpolated the bands from 264 irreducible k-points. The sums over the Fermi surface are at 300 K, without spin–orbit coupling. The plasma frequency is Drude's, unscreened. All electrons are taken to have one mean free path λ, which isn't calculated. Correlations that make electrons heavier are left out."], "structure": {"cell": {"a": 4.335, "c": 18.562}, "sites": [["Ba", "3a", 0, 0, 0], ["Zn", "3b", 0, 0, 0.5], ["Ga", "6c", 0, 0, 0.2078]], "relaxed_in": "r²SCAN", "starting_structure": "a calculated one from the Alexandria database"}, "values": {"plasma_frequency_eV": 4.26, "rms_fermi_velocity_1e5_m_per_s": 6.17, "resistivity_times_mean_free_path_1e-16_ohm_m2": 18.7, "lowest_plasma_frequency_eV": 3.13, "highest_plasma_frequency_eV": 4.73, "resistivity_times_mean_free_path_along_best_axis_1e-16_ohm_m2": 16.3, "resistivity_times_mean_free_path_along_worst_axis_1e-16_ohm_m2": 26.4}, "ground_state": {"method": "r²SCAN", "program": "dft", "energy_above_hull_meV_per_atom": 96, "magnetic_order": "none"}, "notes_on_the_results": {"notes": ["The plasma frequency is 4.73 eV in the ab plane and 3.13 along c, with a root mean square of 4.26. On their own k-mesh, these sums have 0.46 states per eV and atom at the Fermi level.", "The resistivity times λ is 16.3 × 10⁻¹⁶ Ω m² in the ab plane and 26.4 along c, with a harmonic mean of 18.7."]}, "run_times": {"this_property": ["r²SCAN single point with band energies, 3 runs (4 atoms, 500 k-points): from 10 s (bands at 98 k-points) to 19 s (bands at 320 k-points) on 4 vCPUs (AMD EPYC), summing to 41 s.", "BoltzTraP2, band interpolation and Boltzmann transport, 2 runs (4 atoms, 4 bands): 12 s (98 irreducible k-points) and 12 s (264 irreducible k-points) on 4 vCPUs (AMD EPYC).", "Together these used 4.3 vCPU-minutes."]}}